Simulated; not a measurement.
{"capacitor": "A film of tetragonal (P4mm) PbTiO₃ (001), 11 cation planes thick, ending in PbO, at the polar bulk's lattice, between O-ended RuO₂(110) electrodes", "model": "It's a periodic stack at 0 K, which starts as one domain with abrupt, coherent interfaces, though the search may move their outermost anions. One slab of the electrode joins the film's top to the next image's bottom, which shorts the capacitor. The cell's area is 75.2 Å², each plane has 5 of the film's cations, and the electrodes are strained onto it. All but three planes at each face of the film move sideways as one, so in its middle the octahedra can't tilt, nor the film polarise in its plane.", "method": "Plane-wave PAW DFT in VASP 6.6.1 at 520 eV, with 2 irreducible k-points, Gaussian smearing of 0.15 eV and no spin. For each face the learned potential PET-MAD proposed structures, from a basin-hopping search of the registry and the outermost atoms' places, at one orientation of the electrode. Where it found several low ones, they were ranked by three DFT steps each, in a film of 9 cation planes whose middle was held as in the bulk. The whole stack's atoms and its third cell vector were then relaxed in r²SCAN+rVV10, with PET-MAD proposing the steps. Every other method is a single point on that structure. A barrier is the distance from the Fermi level to the film's band edge, extrapolated to its outermost cations along the straight line of the electrostatic potential at its middle's atoms, whose slope is the field. In a polar (001) fluorite that line is fitted with a tail from each face, which falls to 31% a plane, so its field is the one that the middle would have without the faces' distortions. r²SCAN+rVV10's edges are those of a crystal that repeats the film's middle, on a Γ-centred mesh and without spin–orbit coupling. Each other method's edges are those, moved by its difference from r²SCAN+rVV10 in the bulk. r²SCAN+rVV10, PBEsol, LDA and RPBE, whose gaps are too small, are each self-consistent in the whole stack, as is TASK, whose gap is wider. The values with HSE06's edges keep r²SCAN+rVV10's potential and Fermi level in the stack. HSE06's shift of the bulk's edges is calculated with the PAW file Pb_d, and everything else with Pb_d_GW. The polarisation is the Berry phase of the crystal that repeats the middle, and the displacement field adds the electrons' response to the film's field, by PBEsol's optical permittivity. A layer's offset is null where it lacks a fifth or more of the bulk's anions. A contact is a pair within 1.2 times the sum of its covalent radii, and isn't a bond where anions lie between two metals.", "known_errors": "These ideal interfaces miss our marks against measured ones, which are rough, oxidised and full of defects. Our 52 barriers with HSE06's edges are a mean of 0.6 eV (28%) off, counting three that we couldn't calculate as wholly wrong, and their changes between electrodes 0.47 eV (94%), with 71% of signs right. In GaN the Fermi level always came out too near the valence band, by up to 1.2 eV. In our own tests, HSE06 in the whole stack differed from its edges alone by a mean of 0.15 eV, and by up to 0.7 (25%). An electrode twice as thick moved two stacks' barriers by up to 0.07 eV (3%), and Quantum ESPRESSO matched VASP's PBEsol barriers to a mean of 0.01 eV (under 1%). The barriers' changes on switching also miss our mark. Eight are a mean of 0.7 eV (130%) from measured ones, which is worse than guessing no change. SrRuO₃'s screening length on BaTiO₃ is 2.1 and 3.4 times two measured ones. An electrode twice as thick moved two stacks' changes by 0.05 eV (14 and 10%). Faces of nearly the same energy can have very different barriers, and the search can miss a lower one. Between HfO₂, Hf₀.₅Zr₀.₅O₂ and ZrO₂ on one electrode, beyond the usual shift between those films, 30% of the barriers differed by over 0.25 eV (14% of their mean), and the worst by 2.5 eV, which can reverse the change on switching. So such a difference may come from the face that was found, and not from the film or electrode.", "numerical_checks": "The relaxation took 11 DFT points, and left a largest force of 0.025 eV/Å. A single point with spin gave no converged result. A finer k-mesh moves PBEsol's barriers by up to 0.004 eV (0.2% of its gap), and the voltage across the film from -0.456 to -0.451 V (by 1%).", "doubts": ["Some of these results are doubtful; see the notes after them."], "the_film's_bulk": {"lattice": "stress-free", "atoms_in_its_cell": 5, "that_cell's_r²SCAN+rVV10_edges_A": [3.879, 3.879, 4.179], "angles_deg": [90.0, 90.0, 90.0], "gaps_eV": {"r²SCAN+rVV10": 2.04, "PBEsol": 1.7, "LDA": 1.64, "RPBE": 1.78, "TASK": 2.55, "HSE06": 2.94}, "the_polar_phase's_r²SCAN+rVV10_polarisation_across_the_film_uC_per_cm2": 91.8, "its_PBEsol_optical_permittivity": 6.77}, "the_electrodes": {"crystal": "rutile RuO₂", "face": "O-ended RuO₂(110)", "r²SCAN+rVV10_bulk_a_b_c_A": [4.474, 4.474, 3.113], "principal_strains_to_fit_the_film_percent": [-1.5, -3.1], "atomic_planes": 9, "atoms_in_its_first_plane": {"O": 4}}, "on_switching": {"about": "The downward state is the upward one inverted. Each polarity has its own lowest interfaces, so these include any change in their bonding or registry, which a real electrode may not follow. The effective screening length is ε₀ times the barrier's change over the displacement field's, and is negative where that bonding outweighs the imperfect screening.", "either_electrode": {"electron_barrier_with_the_polarisation_pointing_away_less_towards_it_eV": {"r²SCAN+rVV10": 0.5, "PBEsol": 0.46, "LDA": 0.45, "RPBE": 0.49, "TASK": 0.68, "the_methods_agree_in_sign": "yes", "PBEsol_on_a_finer_k-mesh": 0.45}, "r²SCAN+rVV10_effective_screening_length_A": 0.028}}, "polarised_upwards": {"outcome": "It stays polar, with 88% of the bulk's polarisation across its middle.", "between_the_outermost_cation_planes_A": 21.02, "barriers_at_the_bottom_and_top_eV": {"HSE06's edges on r²SCAN+rVV10's line-up": {"for_electrons": [1.69, 1.19], "for_holes": [1.21, 1.72]}, "r²SCAN+rVV10": {"for_electrons": [1.17, 0.67], "for_holes": [0.84, 1.34]}, "PBEsol": {"for_electrons": [0.93, 0.48], "for_holes": [0.73, 1.19]}, "LDA": {"for_electrons": [0.88, 0.43], "for_holes": [0.73, 1.18]}, "RPBE": {"for_electrons": [0.99, 0.5], "for_holes": [0.76, 1.25]}, "TASK": {"for_electrons": [1.46, 0.77], "for_holes": [1.06, 1.75]}, "PBEsol_on_a_finer_k-mesh": {"for_electrons": [0.93, 0.48], "for_holes": [0.73, 1.18]}}, "upward_field_in_the_film_MV_per_cm": {"r²SCAN+rVV10": -2.4, "PBEsol": -2.2, "LDA": -2.2, "RPBE": -2.3, "TASK": -3.2}, "r²SCAN+rVV10_in_the_middle": {"upward_polarisation_of_its_structure_at_no_field_uC_per_cm2": 80.7, "upward_displacement_field_uC_per_cm2": 79.3, "strain_across_the_film_percent": -1.5}, "r²SCAN+rVV10_cation_planes_from_the_bottom": {"height_A": [0.0, 2.19, 4.35, 6.3, 8.48, 10.42, 12.6, 14.53, 16.72, 18.64, 21.02], "cations'_offset_above_their_layer's_anions_A": [0.8, 0.37, 0.37, 0.3, 0.39, 0.3, 0.39, 0.3, 0.4, 0.28, 0.59], "that_offset_in_the_bulk_A": [0.47, 0.34, 0.47, 0.34, 0.47, 0.34, 0.47, 0.34, 0.47, 0.34, 0.47], "states_at_the_Fermi_level_per_eV_and_cation": [0.073, 0.011, 0.002, 0.00042, 0.0001, 2.6e-05, 3e-05, 0.0002, 0.00066, 0.0056, 0.035], "cations'_mean_Bader_charge_e": [1.55, 2.24, 1.42, 2.29, 1.43, 2.29, 1.43, 2.29, 1.43, 2.29, 1.38]}, "r²SCAN+rVV10_interfaces": {"bottom": {"outermost_cations_to_the_electrode's_first_plane_A": 2.0, "that_plane's_buckling_A": 0.37, "outermost_non-metals'_heights_beyond_those_cations_A": {"O": [-0.21, 0.96, 1.03, 1.06, 1.16]}, "contacts_from_the_film_to_the_electrode": [{"pair": "O–Ru", "per_nm2": 5.3, "shortest_and_mean_A": [1.88, 1.95]}, {"pair": "Pb–O", "per_nm2": 2.7, "shortest_and_mean_A": [2.29, 2.35]}, {"pair": "Pb–Ru", "per_nm2": 5.3, "shortest_and_mean_A": [3.25, 3.39]}], "this_face_has_reacted": "The electrode took 4 of the film's O in each cell, against 5 of its cations in a plane.", "Bader_charge_of_the_electrode's_nearer_half_e_per_nm2": -0.24, "outermost_non-metals'_mean_Bader_charges_e": {"O": -1.03}, "search": "PET-MAD relaxed 192 structures, and DFT tried 4. In J/m² over the chosen one they had 0.02, 0.01, 0.00, 0.01 in r²SCAN+rVV10, roughly, and -0.02, -0.00, 0.00, 0.00 on PET-MAD."}, "top": {"outermost_cations_to_the_electrode's_first_plane_A": 1.61, "that_plane's_buckling_A": 0.08, "outermost_non-metals'_heights_beyond_those_cations_A": {"O": [-0.69, -0.62, -0.6, -0.53, -0.52]}, "contacts_from_the_film_to_the_electrode": [{"pair": "Pb–O", "per_nm2": 8.0, "shortest_and_mean_A": [2.24, 2.35]}, {"pair": "Pb–Ru", "per_nm2": 6.6, "shortest_and_mean_A": [3.17, 3.24]}], "Bader_charge_of_the_electrode's_nearer_half_e_per_nm2": -3.19, "outermost_non-metals'_mean_Bader_charges_e": {"O": -1.16}, "search": "PET-MAD relaxed 192 structures, and DFT tried 4. In J/m² over the chosen one they had 0.00, 0.13, 0.20, 0.18 in r²SCAN+rVV10, roughly, and 0.00, 0.10, 0.16, 0.17 on PET-MAD."}}, "r²SCAN+rVV10_structure": {"formula": "O128Pb30Ti25Ru24", "cell_A": [[3.879, 7.757, 0.0], [-7.757, 3.879, 0.0], [2.386, 0.191, 33.535]], "only_these_atoms_are_printed": "those from 0.7 Å inside the outermost cations' planes to 3.7 Å outside", "atoms_x_y_z_A": "Ru 1.51 7.58 -3.27; Ru -1.48 6.56 -3.23; Ru -7.13 4.73 -3.21; O 2.10 5.81 -3.21; Ru -4.47 5.58 -3.20; O -2.73 10.66 -3.19; O -2.04 8.34 -3.09; O -0.85 4.80 -3.04; Ru -3.83 9.07 -3.03; O -3.00 1.58 -3.02; Ru 1.01 4.21 -3.02; O -4.92 7.45 -3.01; O -3.76 3.80 -3.00; O -0.04 2.61 -2.99; Ru -1.90 3.18 -2.95; Ru -0.95 9.95 -2.94; O 2.99 8.10 -2.11; O -3.00 6.07 -2.08; O 0.06 7.00 -2.07; O -5.77 5.14 -1.74; O -3.84 9.35 -1.16; O -1.04 9.88 -1.06; O 1.22 4.34 -1.03; O -1.85 3.08 -0.96; Pb -4.39 7.41 -0.29; Pb -3.83 3.96 -0.11; Pb -3.75 11.53 0.03; Pb -0.18 7.79 0.07; O -1.72 5.92 0.21; Pb -0.37 4.12 0.31; O -1.93 5.78 20.33; O 1.64 5.80 20.40; O -5.49 5.94 20.42; O -1.94 2.17 20.50; O -1.97 9.86 20.50; Pb -7.49 3.89 20.81; Pb -3.91 3.68 20.90; Pb 0.60 7.79 21.07; Pb -0.14 4.41 21.14; Pb -3.64 7.13 21.19; O -0.38 6.16 22.61; O -3.42 5.37 22.61; O 2.37 7.37 22.62; O -6.37 4.40 22.68; O -4.17 2.85 23.31; O -1.30 3.84 23.81; O -3.24 9.69 23.82; O 1.64 4.78 23.85; Ru -1.87 5.66 23.92; Ru -4.81 4.65 23.93; Ru 1.06 6.59 23.97; Ru -3.86 11.48 23.97; O -2.43 7.47 24.12; O 0.41 8.37 24.13; Ru -1.38 9.09 24.15; Ru -4.29 8.07 24.16; Ru -2.42 2.24 24.18; Ru 0.53 3.18 24.18; O -5.38 6.44 24.20; O -0.60 1.62 24.23"}}, "notes_on_the_results": {"doubts": ["In this stack, the bottom face reacted in the search and isn't abrupt, as the electrode took 4 of the film's O in each cell, against 5 of its cations in a plane."]}, "run_times": ["r²SCAN+rVV10 relaxation of the film's bulk crystal in VASP (5 atoms): 538 s on 32 vCPUs (AMD EPYC).", "r²SCAN+rVV10, PBEsol, LDA, RPBE, TASK band edges of the film's bulk crystal in VASP (5 atoms): 48 s on 32 vCPUs (AMD EPYC).", "r²SCAN+rVV10, HSE06 band edges of the film's bulk crystal in VASP (5 atoms): 689 s on 32 vCPUs (AMD EPYC).", "r²SCAN+rVV10 Berry phases and PBEsol optical permittivity of the film's bulk crystal in VASP (5 atoms): 880 s on 32 vCPUs (AMD EPYC).", "r²SCAN+rVV10 relaxation of an electrode's bulk crystal in VASP (6 atoms): 665 s on 16 vCPUs (AMD EPYC).", "search for an interface's structure with the learned potential PET-MAD, 2 runs (157 atoms): 983 to 1,015 s each on 32 vCPUs (AMD EPYC).", "first relaxation of a capacitor with the learned potential PET-MAD, 8 runs (182 to 207 atoms): 17 to 28 s each on 8 vCPUs (AMD EPYC, Intel Xeon).", "r²SCAN+rVV10 relaxation of a capacitor in VASP, with steps from PET-MAD, 9 runs (182 to 207 atoms): 3,046 to 9,971 s each on 32 vCPUs (AMD EPYC, Intel Xeon).", "r²SCAN+rVV10 single point of a capacitor in VASP, with Bader charges by critic2 (207 atoms): 1,672 s on 32 vCPUs (Intel Xeon).", "PBEsol, LDA, RPBE single points of a capacitor in VASP (207 atoms): 2,591 s on 32 vCPUs (AMD EPYC).", "PBEsol single point of a capacitor in VASP (207 atoms): 1,762 s on 32 vCPUs (Intel Xeon).", "r²SCAN+rVV10 single point of a capacitor with spin in VASP (207 atoms): 7,042 s on 32 vCPUs (AMD EPYC).", "r²SCAN+rVV10 single point of a capacitor with spin in VASP, with no result: 26,199 s on 32 vCPUs (Intel Xeon).", "TASK single point of a capacitor in VASP (207 atoms): 1,867 s on 32 vCPUs (Intel Xeon).", "r²SCAN+rVV10 band edges and Berry phase of a crystal that repeats the film's middle in VASP (5 atoms): 96 s on 32 vCPUs (Intel Xeon)."]}